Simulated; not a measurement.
{"formula": "V2MoO8", "space_group": "C2/m", "property": "Bader charges", "method": {"name": "r²SCAN, with Bader's analysis of the density", "program": "our DFT code", "known_error": "In our tests on over 100 crystals, our DFT code's and VASP's mean charges of an element differed by 0.01 e in the median, and by about 0.3 e at most, in perchlorates, where our DFT code's match a calculation with all the electrons."}, "notes": ["Sites are numbered by element in the order of the structure's list, and are given only where an element's atoms differ by 0.05 e or more.", "A Bader charge is not an oxidation state: in a salt it's usually smaller, and in an alloy it also counts how the atoms share the space.", "Our own script averages the atoms' charges, and gives any maximum of the density on a bond between two like atoms of a non-metal or metalloid to those atoms.", "The remaining notes are on the crystal's structure and ground state.", "A real form can lie above another if it is made at high pressure or temperature. DFT can also misrank two forms, as r²SCAN puts rutile above anatase, and hcp Co above bcc."], "caution": "The crystal's structure or ground state is in some doubt; see the notes after the results.", "structure": {"cell": {"a": 19.188, "b": 3.71, "c": 3.857, "beta": 90.21}, "sites": [["V", "4i", 0.1896, 0, 0.091], ["Mo", "2a", 0, 0, 0], ["O", "2b", 0, 0.5, 0], ["O", "2c", 0, 0, 0.5], ["O", "4i", 0.0987, 0, 0.0045], ["O", "4i", 0.189, 0, 0.5026], ["O", "4i", 0.2913, 0, 0.9935]], "relaxed_in": "r²SCAN", "starting_structure": "a calculated one from the Materials Project"}, "values": {"mean_charges_e": {"V": 2.35, "Mo": 2.97, "O": -0.96}, "charges_of_unlike_sites_e": {"O1": -0.98, "O2": -1.0, "O3": -0.97, "O4": -0.78, "O5": -1.09}, "mean_basin_volumes_Å3": {"V": 6.5, "Mo": 8.4, "O": 14.0}}, "ground_state": {"method": "r²SCAN", "program": "our DFT code", "energy_above_hull_meV_per_atom": 72, "magnetic_order": "none"}, "notes_on_the_results": {"notes": ["The basins leave out 3% of the cell, where the density is under 0.001 electrons per bohr³.", "The remaining notes are on the crystal's structure and ground state.", "Another structure of this formula, one from the Materials Project in space group Cm, lies 48 meV per atom below the crystal.", "In r²SCAN, a gap as narrow as this crystal's is often half the real one, or less."]}, "run_times": {"this_property": ["Our DFT code, r²SCAN single point with Bader charges (11 atoms, 280 k-points): 12 s on 4 vCPUs (AMD EPYC)."]}}